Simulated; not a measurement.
{"title": "On FeCl₂(10-14), one Fe atom takes 1 CO", "sort": "ligand addition", "process": "A model of a step in thermal atomic layer etching. Materials and reagents are varied systematically, so this pair needn't be a known or workable etch.", "surface": "FeCl₂(10-14). The reacting atom is one of the top Fe atoms, chosen for its low coordination. It starts with 5 Cl as neighbours, of which no Cl is terminal.", "notation": "Each energy is that of its equation's right side less the left, so it's negative where energy is released. What isn't in square brackets is a gas.", "series": [{"series": "On chlorides, heavier halides and chlorinated surfaces, a metal atom takes 1 CO", "what_changes": "the surface", "here": "FeCl₂(10-14)"}, {"series": "On the (10-14) face of a dichloride of the CdCl₂ type, a metal atom takes 1 CO", "what_changes": "the compound", "here": "FeCl₂"}, {"series": "On FeCl₂(10-14), one Fe atom takes 1 of a neutral base", "what_changes": "the ligand", "here": "CO"}, {"series": "On FeCl₂(10-14), one Fe atom takes one CO after another", "what_changes": "their number", "here": 1}], "method": {"slab": "The slab was cut from the crystal, at r²SCAN+rVV10's lattice, as a stoichiometric and nonpolar one whose ending the learned potential PET-MAD chose. Both its sides were relaxed in r²SCAN+rVV10 before its lowest atoms were held. Its ions start in high spin, all parallel. The searches for lower electronic states keep that order, and no Hubbard U is used. For this record DFT relaxed all but the 18 held atoms of the slab's 72 (Fe₂₄Cl₄₈), in a periodic cell of 12.71 by 12.71 Å at 68° (1.50 nm²) that is 27.5 Å high.", "dft": "Plane-wave PAW DFT in our DFT code, with a cutoff of 570 eV (around which the plane waves fade out), the Γ point alone, Gaussian smearing of 0.02 eV and a dipole correction. Each gas is one molecule in a box, at the same cutoff. Structures were converged on r²SCAN+rVV10's own forces, to 0.03 eV/Å unless a doubt says otherwise, by our optimiser, in which a learned potential only chooses the next point. Each energy is then a single point with a search for lower electronic states, magnetic ones included. The values in HSE06-D3(BJ), rev-vdW-DF2 and RPBE are such single points on r²SCAN+rVV10's structures, and not those methods' own minima or saddles. RPBE has no dispersion term, so can put a state that dispersion binds, as it does a large adsorbed molecule, far too high.", "search": "Each changed surface was searched with the potential PET-MAD-S 1.6, learned from r²SCAN without spin, with D3(BJ) added, in 288 to 480 relaxations from random starts, short hot dynamics, ligands placed anew and hops of anions. That potential was shown Mg in place of Fe, and Zn for the reacting atom, and in a second search Fe itself there, for low spin. The lowest forms were then annealed and ranked again by a second learned potential, for further starts. Only forms in which every ligand is whole and bonded to the reacting atom, and no other metal atom has moved by over 1.6 Å, were counted. Those counts include a deeper search, from new starts and with more moves of anions, for the surface without its Fe atom and 2 Cl. The vacancy was also searched without the limit on moves, which gained 0.1 eV at most. Molecules' shapes and spins were searched with the learned potential OrbMol-v2. DFT relaxed the lowest one or few of each, and its own lowest is given. A lower form may exist.", "crystal": "The bulk crystal is FeCl₂ in the space group C2/m, relaxed in r²SCAN+rVV10, with a 7×7×7 mesh of k-points. It starts as a ferromagnet, and its largest moment in μB ends at 3.7 in HSE06-D3(BJ), 3.6 in RPBE, 3.5 in rev-vdW-DF2 and 3.6 in r²SCAN+rVV10."}, "known_errors": ["This sort of step hasn't been checked against measurements on surfaces.", "A search with twice the effort and another seed led DFT to a form of one of the changed surfaces over 0.1 eV lower in 11 of 46 repeated cases (by up to 1.33 eV). Those repeats were made without any deeper search. On halides, slabs with 1.5 to 2.1 times the atoms changed 12 cases' energies by 0.076 eV on average (2.1% of their mean size), and by at most 0.22. VASP, on the same structures and where it found the same total moments, changed 26 cases' energies by 0.035 eV on average (1.3% of their mean size), and by at most 0.18. A finer k-mesh changed 24 cases' energies by 0.007 eV on average (0.2% of their mean size), and by at most 0.08.", "With two or more ligands on the atom, one search alone can miss a far lower form. ", "Molecules and crystals passed our check of the changes between like cases, against measured or tabulated enthalpies, which include the vibrations that these energies lack. r²SCAN+rVV10's mean errors, with their shares of the enthalpies' mean size, were 0.17 eV (5%) for 19 sublimations of halides, 0.10 eV (9%) for 13 gaseous dimers and adducts, 0.31 eV (33%) for 9 gas reactions that each exchange two to four F for Cl (half of it from InF₃ alone) and 0.33 eV (35%) for 4 reactions that form gaseous acetylacetonates. In the first two groups its values mostly lie above the enthalpies. On r²SCAN+rVV10's structures the four shares were 4, 8, 50 and 52% in HSE06-D3(BJ); 11, 10, 39 and 46% in rev-vdW-DF2; 43, 42, 41 and 53% in RPBE; 4, 5, 35 and 24% in ωB97M-V.", "Energies are electronic ones, extrapolated to no smearing, with no zero-point, thermal or entropy terms and no spin–orbit coupling. They hold for this slab and coverage, and the slab's size wasn't varied for this case.", "These are differences between minima. No barrier was calculated, nor any decomposition of the ligands, and each gas is the one written molecule, though some would condense or form larger ones."], "doubts": ["Some of these results are doubtful; see the notes after them."], "values": [{"quantity": "energy to take up the last ligand", "definition": "[the starting surface] + CO → [the surface with 1 CO on its Fe atom]", "eV": {"r²SCAN+rVV10": -0.61, "HSE06-D3(BJ)": -0.42, "rev-vdW-DF2": -0.55, "RPBE": -0.23}, "agreement": "The 3 methods with dispersion agree on the sign, and span 0.19 eV, or 31% of r²SCAN+rVV10's value. RPBE, without dispersion, has the same sign as r²SCAN+rVV10."}, {"quantity": "energy for the atom to leave with its ligands", "definition": "[the surface with 1 CO on its Fe atom] → [the surface without its Fe atom and 2 Cl] + FeCl₂(CO)", "eV": {"r²SCAN+rVV10": 2.07, "HSE06-D3(BJ)": 3.37, "rev-vdW-DF2": 1.1, "RPBE": -0.3}, "agreement": "The 3 methods with dispersion agree on the sign, and span 2.27 eV, or 110% of r²SCAN+rVV10's value. RPBE, without dispersion, has the opposite sign to r²SCAN+rVV10."}, {"quantity": "energy for the atom to leave as its plain halide", "definition": "[the starting surface] → [the surface without its Fe atom and 2 Cl] + FeCl₂", "eV": {"r²SCAN+rVV10": 2.41, "HSE06-D3(BJ)": 3.52, "rev-vdW-DF2": 1.51, "RPBE": 0.19}, "agreement": "The 3 methods with dispersion agree on the sign, and span 2.01 eV, or 83% of r²SCAN+rVV10's value. RPBE, without dispersion, has the same sign as r²SCAN+rVV10."}, {"quantity": "energy of the whole removal from this site", "definition": "[the starting surface] + CO → [the surface without its Fe atom and 2 Cl] + FeCl₂(CO)", "eV": {"r²SCAN+rVV10": 1.46, "HSE06-D3(BJ)": 2.95, "rev-vdW-DF2": 0.55, "RPBE": -0.53}, "agreement": "The 3 methods with dispersion agree on the sign, and span 2.40 eV, or 164% of r²SCAN+rVV10's value. RPBE, without dispersion, has the opposite sign to r²SCAN+rVV10."}, {"quantity": "energy of the whole removal from the bulk crystal", "definition": "[one Fe atom's share of the bulk crystal] + CO → FeCl₂(CO)", "eV": {"r²SCAN+rVV10": 1.2, "HSE06-D3(BJ)": 1.66, "rev-vdW-DF2": 0.92, "RPBE": -0.04}, "agreement": "The 3 methods with dispersion agree on the sign, and span 0.74 eV, or 62% of r²SCAN+rVV10's value. RPBE, without dispersion, has the opposite sign to r²SCAN+rVV10."}], "notes": ["For the surface with 1 CO on its Fe atom, a form whose total moment is 4 μB smaller lies only 0.11 eV higher in r²SCAN+rVV10. The other methods didn't calculate it.", "In RPBE and rev-vdW-DF2 a slab has next to no gap where r²SCAN+rVV10 gives it one, so those values are less sure.", "HSE06-D3(BJ)'s values are less sure, since the program warned of the starting surface, the surface with 1 CO on its Fe atom and the surface without its Fe atom and 2 Cl (dispersion reference change).", "D3's coefficients for Fe switch near these structures, by a step of about 0.16 eV for each such atom, so HSE06-D3(BJ)'s values, and any that build on them, are less sure."], "states": {"about": "All of these are r²SCAN+rVV10's, unless a key names another method. An atom's number is its place in the cell, and a bonded neighbour is any atom within about 1.3 times the sum of the covalent radii. Atoms' moments are Hirshfeld's. A slab's gap and edges are those of the whole thin slab at its k-points, surface states and underside included, so they aren't the material's own. Where a molecule has no bound empty level, its LUMO is a state of its box. The dipole is the whole cell's, and is positive where its positive end is on top. Numbers differ from state to state. Positions are those of the reacting atom, its ligands and their bonded neighbours, or of the atoms around a vacancy, with the vacuum along +z.", "each": [{"state": "the starting surface", "formula": "Fe₂₄Cl₄₈", "bonded_neighbours_Å": {"Fe22": "Cl62 2.31, Cl58 2.39, Cl61 2.39, Cl59 2.41, Cl60 2.60"}, "bonds_that_tie_it_to_the_surface_Å": {"Fe22": [2.31, 2.39, 2.39, 2.41, 2.6]}, "bader_charges_e": {"Fe22": 1.3}, "moments_muB": {"cell": 96.0, "Fe22": 3.62, "sizes on the other Fe": "3.60 to 3.62"}, "gap_eV": {"r²SCAN+rVV10": 0.73, "HSE06-D3(BJ)": 3.29}, "band_edges_from_the_vacuum_eV": {"r²SCAN+rVV10": {"highest_filled": -5.53, "lowest_empty": -4.8}, "HSE06-D3(BJ)": {"highest_filled": -7.01, "lowest_empty": -3.72}}, "dipole_e_Å": 0.0, "positions_Å": "Fe22 0.01 0.09 13.73; Cl58 -0.02 -0.10 11.35; Cl59 2.34 -0.48 13.88; Cl60 -0.56 -2.44 13.88; Cl61 0.69 2.32 14.27; Cl62 -2.22 0.36 14.27"}, {"state": "the surface with 1 CO on its Fe atom", "formula": "Fe₂₄COCl₄₈", "other_starts_relaxed_by_dft_lie_higher_by_eV": [0.11, 0.67], "bonded_neighbours_Å": {"Fe22": "C73 2.05, Cl62 2.34, Cl61 2.46, Cl59 2.46, Cl58 2.54, Cl60 2.59"}, "bonds_that_tie_it_to_the_surface_Å": {"Fe22": [2.34, 2.46, 2.46, 2.54, 2.59]}, "ligands'_bonds_to_metal_atoms_Å": ["CO: C73–Fe22 2.05"], "rise_from_its_starting_place_Å": 0.33, "bader_charges_e": {"Fe22": 1.34, "C73": 1.09, "sum over the ligands": -0.06}, "moments_muB": {"cell": 96.0, "Fe22": 3.57, "sizes on the other Fe": "3.60 to 3.62"}, "gap_eV": {"r²SCAN+rVV10": 0.69, "HSE06-D3(BJ)": 3.09}, "band_edges_from_the_vacuum_eV": {"r²SCAN+rVV10": {"highest_filled": -5.34, "lowest_empty": -4.65}, "HSE06-D3(BJ)": {"highest_filled": -6.73, "lowest_empty": -3.64}}, "dipole_e_Å": 0.17, "positions_Å": "Fe22 0.01 0.01 14.06; Cl58 0.00 -0.11 11.52; Cl59 2.43 -0.46 13.89; Cl60 -0.61 -2.51 13.90; Cl61 0.67 2.38 14.09; Cl62 -2.30 0.35 14.17; C73 0.13 -0.12 16.10; O74 0.14 -0.14 17.22"}, {"state": "CO", "formula": "CO", "bader_charges_e": {"C1": 1.21}}, {"state": "the surface without its Fe atom and 2 Cl", "formula": "Fe₂₃Cl₄₆", "other_starts_relaxed_by_dft_lie_higher_by_eV": [0.99], "bonded_neighbours_Å": {"Cl57": "Fe23 2.36, Fe22 2.37", "Cl58": "Fe21 2.25, Fe22 2.45", "Cl59": "Fe14 2.23, Fe23 2.47", "Fe22": "Cl57 2.37, Cl58 2.45, Cl51 2.47, Cl47 2.47, Cl56 2.51, Cl45 2.57", "Fe23": "Cl57 2.36, Cl54 2.46, Cl51 2.47, Cl59 2.47, Cl43 2.53, Cl49 2.56", "Fe21": "Cl58 2.25, Cl63 2.27, Cl56 2.31, Cl55 2.32", "Fe14": "Cl59 2.23, Cl60 2.28, Cl43 2.31, Cl44 2.35"}, "moments_muB": {"cell": 92.0, "sizes on the other Fe": "3.52 to 3.66"}, "gap_eV": {"r²SCAN+rVV10": 0.65, "HSE06-D3(BJ)": 3.09}, "dipole_e_Å": 0.1, "positions_Å": "Fe14 1.84 9.20 13.54; Fe21 8.32 13.50 13.52; Fe22 7.15 11.31 11.53; Fe23 4.30 9.38 11.49; Cl57 4.81 11.68 11.45; Cl58 7.26 11.57 13.97; Cl59 4.03 9.35 13.95"}, {"state": "FeCl₂(CO)", "formula": "FeCOCl₂", "bonded_neighbours_Å": {"Fe1": "C4 1.96, Cl3 2.13, Cl2 2.13"}, "bader_charges_e": {"Fe1": 1.27, "Cl2": -0.58, "Cl3": -0.58, "C4": 1.03}, "moments_muB": {"molecule": 4.0, "Fe1": 3.48, "Cl2": 0.26, "Cl3": 0.26}, "homo_lumo_gap_eV": {"r²SCAN+rVV10": 1.66, "HSE06-D3(BJ)": 3.43}, "positions_Å": "Fe1 8.21 7.76 8.15; Cl2 6.38 7.69 7.06; Cl3 9.58 6.31 8.91; C4 8.77 9.59 8.55; O5 9.09 10.65 8.78"}, {"state": "FeCl₂", "formula": "FeCl₂", "bonded_neighbours_Å": {"Fe1": "Cl2 2.11, Cl3 2.11"}, "bader_charges_e": {"Fe1": 1.21, "Cl3": -0.6}, "moments_muB": {"molecule": 4.0, "Fe1": 3.66, "Cl2": 0.17, "Cl3": 0.17}}]}, "notes_on_the_results": {"doubts": ["In the surface without its Fe atom and 2 Cl two Fe atoms are only 2.65 Å apart, against 3.41 at the start, so they may have bonded.", "Against the bulk crystal the vacancy costs 0.25 eV in r²SCAN+rVV10 but 1.29 in HSE06-D3(BJ), so its form may be peculiar to the former."]}, "run_times": ["r²SCAN+rVV10 relaxation in our DFT code, with the learned potential PET-MAD choosing the steps, 8 runs (69 to 74 atoms): 390 to 4,365 s each on 16 vCPUs (AMD EPYC, Intel Xeon).", "r²SCAN+rVV10 single point in our DFT code, with a search for lower electronic states, 8 runs (69 to 74 atoms): 267 to 881 s each on 16 vCPUs (AMD EPYC).", "search for low forms with the learned potential PET-MAD and D3(BJ), 6 runs (69 to 74 atoms): 405 to 1,119 s each on 16 vCPUs (AMD EPYC, Intel Xeon).", "search for low forms with the learned potential PET-MAD and D3(BJ) (72 atoms): 801 s on 32 vCPUs (Intel Xeon).", "rev-vdW-DF2 single point in our DFT code, with a search for lower electronic states, 4 runs (69 to 74 atoms): 114 to 332 s each on 16 vCPUs (AMD EPYC, Intel Xeon).", "RPBE single point in our DFT code, with a search for lower electronic states, 4 runs (69 to 74 atoms): 156 to 353 s each on 16 vCPUs (AMD EPYC, AMD EPYC 9755).", "HSE06-D3(BJ) single point in our DFT code, with a search for lower electronic states, 3 runs (69 to 72 atoms): 55 to 69 s each on one H200.", "anneals by molecular dynamics, and relaxations with a learned potential, and not DFT, 3 runs (69 to 74 atoms): 86 to 121 s each on one shared H100.", "HSE06-D3(BJ) single point in our DFT code, with a search for lower electronic states (74 atoms): 68 s on one H100.", "search for a molecule's low forms with the learned potential OrbMol-v2, 3 runs (3 to 5 atoms): 7 to 33 s each on 8 vCPUs (AMD EPYC).", "r²SCAN+rVV10 relaxation of a molecule in our DFT code, with the learned potential OrbMol-v2 choosing the steps, 3 runs (2 to 5 atoms): 11 to 301 s each on 16 vCPUs (AMD EPYC, Intel Xeon).", "r²SCAN+rVV10 single point of a molecule in our DFT code, with a search for lower electronic states, 2 runs (2 to 3 atoms): 36 to 71 s each on 8 vCPUs (AMD EPYC).", "rev-vdW-DF2 single point of a molecule in our DFT code, with a search for lower electronic states, 2 runs (2 to 3 atoms): 18 to 40 s each on 8 vCPUs (AMD EPYC).", "RPBE single point of a molecule in our DFT code, with a search for lower electronic states, 2 runs (2 to 3 atoms): 11 to 18 s each on 8 vCPUs (AMD EPYC).", "HSE06-D3(BJ) single point of a molecule in our DFT code, with a search for lower electronic states (2 atoms): 18 s on 8 vCPUs (AMD EPYC).", "ωB97M-V single point of a molecule in our DFT code, with a search for lower electronic states (2 atoms): 92 s on 8 vCPUs (AMD EPYC).", "r²SCAN+rVV10 single point of a molecule in our DFT code, with a search for lower electronic states (5 atoms): 105 s on 16 vCPUs (Intel Xeon).", "rev-vdW-DF2 single point of a molecule in our DFT code, with a search for lower electronic states (5 atoms): 53 s on 16 vCPUs (Intel Xeon).", "RPBE single point of a molecule in our DFT code, with a search for lower electronic states (5 atoms): 30 s on 16 vCPUs (Intel Xeon).", "HSE06-D3(BJ) single point of a molecule in our DFT code, with a search for lower electronic states (5 atoms): 21 s on one H100.", "ωB97M-V single point of a molecule in our DFT code, with a search for lower electronic states, 2 runs (3 to 5 atoms): 23 to 26 s each on one H100.", "HSE06-D3(BJ) single point of a molecule in our DFT code, with a search for lower electronic states (3 atoms): 13 s on one H200.", "r²SCAN+rVV10 single point of the bulk crystal in our DFT code, with a search for lower electronic states (3 atoms): 26 s on 16 vCPUs (AMD EPYC).", "rev-vdW-DF2 single point of the bulk crystal in our DFT code, with a search for lower electronic states (3 atoms): 12 s on 16 vCPUs (AMD EPYC).", "RPBE single point of the bulk crystal in our DFT code, with a search for lower electronic states (3 atoms): 18 s on 16 vCPUs (AMD EPYC).", "HSE06-D3(BJ) single point of the bulk crystal in our DFT code, with a search for lower electronic states (3 atoms): 410 s on 16 vCPUs (AMD EPYC)."]}